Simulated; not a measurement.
{"formula": "Zr5Ga4", "space_group": "P6_3/mcm", "property": "electric field gradients and quadrupole couplings", "method": {"name": "r²SCAN", "program": "dft", "known_error": "In our tests on 74 crystals, none a known magnet or with a U, 83 quadrupole couplings lay typically 10% from the measured ones, but small ones can be far off, and in four salts with nearly degenerate d orbitals Fe's Mössbauer splittings were mostly 1.6 to 3 times too large."}, "notes": ["The gradients are for atoms at rest. Vzz is the tensor's principal value of largest size. A coupling is the size of eQVzz/h, for the isotope's tabulated quadrupole moment Q (Stone, IAEA, INDC(NDS)-0833, 2021). A site's number counts its element's sites in the structure's order."], "caution": "Some of these results are doubtful; see the notes after them.", "structure": {"cell": {"a": 8.378, "c": 5.759}, "sites": [["Zr", "4d", "1/3", "2/3", 0], ["Zr", "6g", 0.2746, 0, 0.25], ["Ga", "2b", 0, 0, 0], ["Ga", "6g", 0.6206, 0, 0.25]], "relaxed_in": "r²SCAN", "starting_structure": "a calculated one from the Materials Project"}, "values": {"sites": {"Zr1": {"Vzz_1e21_V_per_m2": 5.48, "asymmetry": 0.0, "isotope": "91Zr", "quadrupole_coupling_size_MHz": 23.3, "highest_NQR_line_MHz": 7.0}, "Zr2": {"Vzz_1e21_V_per_m2": -3.94, "asymmetry": 0.7, "isotope": "91Zr", "quadrupole_coupling_size_MHz": 16.8, "highest_NQR_line_MHz": 4.66}, "Ga1": {"Vzz_1e21_V_per_m2": 2.5, "asymmetry": 0.0, "Vzz_axis": "along c (towards a neighbouring Ga)", "isotope": "69Ga", "quadrupole_coupling_size_MHz": 10.4, "highest_NQR_line_MHz": 5.18}, "Ga2": {"Vzz_1e21_V_per_m2": -4.76, "asymmetry": 0.17, "Vzz_axis": "at right angles to c", "isotope": "69Ga", "quadrupole_coupling_size_MHz": 19.7, "highest_NQR_line_MHz": 9.9}}}, "ground_state": {"method": "r²SCAN", "program": "dft", "energy_above_hull_meV_per_atom": 49, "magnetic_order": "antiferromagnetic"}, "notes_on_the_results": {"notes": ["At Ga1, a coarser mesh of k-points changes the gradient by 6%.", "By Löwdin's projections, Ga1's p orbital along the axis of Vzz holds 0.71 electrons, and the two across it 0.78 each on average; Ga2's p orbital along the axis of Vzz holds 0.93 electrons, and the two across it 0.80 each on average. These counts move charge from anions to cations, so they compare only between sites with like neighbours, and to about 0.03 electron. In our tests an imbalance of under 0.2 electron followed the gradient poorly.", "At Zr1 and Zr2, a coarser mesh of k-points may change the gradient by up to a quarter, or by 0.04 × 10²¹ V/m² where it is small.", "The gradients are those of the magnetic state, whose order, uneven filling of the orbitals or slight distortion can give a site a gradient or an asymmetry that the structure's symmetry forbids. Where it makes a site's atoms differ, the largest is given. Vzz runs from −4.76 to −4.59 at Ga2. An NQR line leaves out the hyperfine field of that order, which would split it.", "The remaining notes are on the crystal's structure and ground state.", "Only some starts reach its moments, and DFT often gives such a metal moments that the real one lacks, so this one's may not be real."]}, "run_times": {"this_property": ["r²SCAN single point with electric field gradients, 2 runs (36 atoms, spin-polarised): 1.9 min (100 k-points) and 1.9 min (180 k-points) on 16 vCPUs (AMD EPYC).", "r²SCAN single point (36 atoms, 180 k-points, spin-polarised): 2.6 min on 16 vCPUs (AMD EPYC).", "Together these used 1.7 vCPU-hours."]}}